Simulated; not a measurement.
{"formula": "K3Lu(BO3)2", "space_group": "Pnnm", "property": "effective masses", "method": {"name": "r²SCAN without spin–orbit coupling or phonons, as the bare bands' conductivity masses, averaged over each edge's carriers at 300 K", "program": "The DFT code and BoltzTraP2 26.3.1", "known_error": "In our tests against HSE06 with spin–orbit coupling, r²SCAN's mean masses were 8% off for the electrons of 12 semiconductors and 13% off for the holes of nine, which were mostly too light."}, "notes": ["A carrier's mass is the harmonic mean over directions.", "The distance to the next band is the least at one k-point, among the states within 0.1 eV of the edge.", "r²SCAN puts lutetium's filled 4f level too high, so it may form the valence top here or mix into it, where a real crystal's doesn't.", "The remaining notes are on the crystal's structure and ground state.", "The gap in r²SCAN is typically 20 to 30% too narrow, by our tests."], "values": {"electron_mass_mₑ": 0.56, "electron_masses_by_direction_mₑ": {"along a": 0.43, "along b": 0.67, "along c": 0.67}, "electron_density_of_states_mass_mₑ": 0.57, "effective_density_of_conduction_states_at_300_K_per_cm3": 1.1e+19, "conduction_bottom_at": "Γ", "distance_to_the_next_conduction_band_eV": 0.88, "hole_mass_mₑ": 2.4, "hole_masses_by_direction_mₑ": {"along c": 1.7, "along b": 1.8, "along a": 12}, "hole_density_of_states_mass_mₑ": 3.1, "effective_density_of_valence_states_at_300_K_per_cm3": 1.4e+20, "valence_top_at": "Γ", "distance_to_the_next_valence_band_eV": 0.0}, "structure": {"cell": {"a": 6.749, "b": 9.26, "c": 5.483}, "sites": [["K", "2a", 0, 0, 0], ["K", "4g", 0.2273, 0.3326, 0], ["Lu", "2d", 0, 0.5, 0.5], ["B", "4g", 0.2347, 0.6666, 0], ["O", "4g", 0.3095, 0.8057, 0], ["O", "8h", 0.1962, 0.597, 0.2183]], "relaxed_in": "r²SCAN", "starting_structure": "a calculated one from the Alexandria database"}, "ground_state": {"method": "r²SCAN", "program": "dft", "energy_above_hull_meV_per_atom": 0, "magnetic_order": "none"}, "run_times": {"this_property": ["r²SCAN single point with band energies, 5 runs (24 atoms, 36 k-points): from 10 s (bands at 39 k-points) to 25 s (bands at 320 k-points) on 16 vCPUs (Intel Xeon), summing to 92 s.", "r²SCAN single point with band energies, 2 runs (24 atoms, 36 k-points): 16 s (bands at 4 k-points) and 19 s (bands at 1 k-point) on 4 vCPUs (Intel Xeon).", "BoltzTraP2, band interpolation and Boltzmann transport (24 atoms, 5 bands, 331 irreducible k-points): 8 s on 4 vCPUs (AMD EPYC).", "Together these used 27 vCPU-minutes."]}}